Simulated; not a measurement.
{"formula": "FrHgPo", "space_group": "Immm", "property": "spin–orbit splittings at the band edges", "method": {"name": "r²SCAN with spin–orbit coupling", "program": "dft", "known_error": "In our tests on 11 semiconductors with no atom heavier than tellurium, r²SCAN's split-off energies were typically 5% under the measured ones (in Carrier and Wei, arXiv:cond-mat/0403409), while its gaps are usually too narrow, and its spin splittings have had only one test against measurement (Sakano et al., arXiv:1205.3005)."}, "notes": ["The bands, and so the gap, were made self-consistent with spin–orbit coupling, with no atom moved.", "The remaining notes are on the crystal's structure and ground state.", "Nearly all the compounds of Fr and Po from which the hull is built are copies of like elements' compounds, so a missing competing phase is likelier than usual.", "Without spin–orbit coupling, the gap in r²SCAN+rVV10 of a compound of Pb, Bi or Po can be far wider than the real one, as it is in PbTe and Bi₂Te₃.", "With spin–orbit coupling a gap in r²SCAN+rVV10 is usually too narrow, so it needn't be nearer the real one than the gap without."], "values": {"r²SCAN_gap_without_the_coupling_eV": 0.19, "r²SCAN_gap_with_the_coupling_eV": 0.0}, "structure": {"cell": {"a": 4.816, "b": 10.193, "c": 10.683}, "sites": [["Fr", "4g", 0, 0.2253, 0], ["Hg", "4i", 0, 0, 0.3714], ["Po", "4j", 0.5, 0, 0.2128]], "relaxed_in": "r²SCAN+rVV10", "starting_structure": "a guess, made by putting other elements into another crystal's structure, with its cell estimated from like compounds, by learned potentials and a fit to DFT's volumes"}, "ground_state": {"method": "r²SCAN+rVV10", "program": "dft", "energy_above_hull_meV_per_atom": 0, "magnetic_order": "none"}, "notes_on_the_results": {"notes": ["With the coupling any gap is under 0.05 eV in this functional, so there are no band edges to tell of."]}, "run_times": {"this_property": ["r²SCAN single point, 2 runs (6 atoms): 14 s (45 k-points) and 34 s (160 k-points) on 4 vCPUs (Intel Xeon).", "r²SCAN single point with band energies, 4 runs (6 atoms, 81 k-points): from 14 s (bands at 1 k-point) to 58 s (bands at 101 k-points) on 4 vCPUs (Intel Xeon), summing to 2.0 min.", "r²SCAN+SOC single point with band energies (6 atoms, 81 k-points, with a search for the band edges over many further k-points): 4.8 min on 16 vCPUs (Intel Xeon).", "Together these used 88 vCPU-minutes."]}}